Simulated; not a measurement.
{"formula": "CuAl2AsSe2", "space_group": "I-4m2", "property": "large polarons", "method": {"name": "r²SCAN, by Fröhlich's model and Feynman's solution of it, from the band masses, the Born charges and the vibrations at Γ", "program": "dft", "known_error": "In our tests on six simple semiconductors and halides, the electrons' coupling lay within 20% of the value that follows from measurements in five (listed by Devreese, arXiv:cond-mat/0004497) and was half of it in CuCl (whose measured phonon we took from memory), and holes, edges of d or f bands and compounds of Pb, Bi or Po weren't tested."}, "notes": ["Spin–orbit coupling is left out. Where an edge is made of the levels of As or Se, other than s levels, it can change that carrier's mass severalfold, and the other values change with the mass.", "Masses are in electron masses, at the polar phonons' energy from each band edge, and α is the Fröhlich coupling. The model leaves out short-range forces, which can trap a carrier whatever its α.", "The remaining notes are on the crystal's structure and ground state.", "r²SCAN puts Cu's and Ag's filled d levels too high, so such a compound's gap is typically 0.6 to 1.1 eV too narrow, and can close."], "caution": "Some of these results are doubtful; see the notes after them.", "values": {"electron_frohlich_coupling": 0.25, "electron_polaron_binding_meV": 11, "electron_polaron_mass_m_e": 0.23, "hole_frohlich_coupling": 0.476, "hole_polaron_binding_meV": 20, "hole_polaron_mass_m_e": 0.82, "mean_longitudinal_polar_phonon_meV": 42}, "structure": {"cell": {"a": 3.954, "c": 16.907}, "sites": [["Cu", "2a", 0, 0, 0], ["Al", "4e", 0, 0, 0.3344], ["As", "2c", 0, 0.5, 0.25], ["Se", "4f", 0, 0.5, 0.5819]], "relaxed_in": "r²SCAN", "starting_structure": "a calculated one, made by putting other elements into a structure from the Materials Project or the Crystallography Open Database and relaxing it with the learned potential PET-OMat"}, "ground_state": {"method": "r²SCAN", "program": "dft", "energy_above_hull_meV_per_atom": 13, "magnetic_order": "none"}, "notes_on_the_results": {"notes": ["ε∞ is 7.35 and ε₀ is 9.37, and 1/ε∞ − 1/ε₀, as a mean over directions, is 0.0293. The longitudinal polar modes that screen most lie between 23 and 50 meV.", "Electrons, at Γ: the conductivity mass is 0.22, and α uses ⟨√m⟩² = 0.22. Summed over the polar modes, α is 0.25, and with a mean phonon of 42 meV the length √(ħ/2mω) is 20.3 Å. The polaron is bound by 10.5 meV, and its mass is 0.23.", "Holes, at Γ: the conductivity mass is 0.75, and α uses ⟨√m⟩² = 0.80, over 2 bands. Summed over the polar modes, α is 0.48, and with a mean phonon of 42 meV the length √(ħ/2mω) is 10.7 Å. The polaron is bound by 20.1 meV, and its mass is 0.82. With the band's anisotropy, the coupling is taken to add to the polaron's mass as α = 0.53 would in a round band. By direction and band, the masses run from about 0.20 to 3.6 or more, so one mass stands for them only roughly.", "With so narrow a calculated gap, ε∞ and a light band's mass can be far off, and the polarons' values with them."]}, "run_times": {"this_property": ["r²SCAN DFPT Γ-point phonons, permittivity and Born charges with their ground state (6 atoms, 243 k-points, further k-points of its own for the field's response): 26 s on 16 vCPUs (AMD EPYC).", "r²SCAN single point with band energies, 2 runs (6 atoms, 64 k-points): 6 s (bands at 7 k-points) and 10 s (bands at 49 k-points) on 4 vCPUs (AMD EPYC).", "Together these used 8.0 vCPU-minutes."]}}